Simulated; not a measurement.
{"formula": "CaAl2O4", "space_group": "P2_1/c", "property": "point defect", "of": {"defect": "interstitial H"}, "method": {"name": "DD-RSH-CAM supercell at one k-point, with the atoms held where r²SCAN left them after a search in PBEsol, and corrected for its size", "program": "VASP 6.6.1, with our DFT code for the band gap and the permittivities, and pydefect 0.10.1 for the correction", "known_error": "Hydrogen's levels were 0.13 eV from measured ones on average in eight semiconductors, though in wide gaps it came out deep where a shallow state is also seen."}, "notes": ["Charges from +1 to −1 were calculated, in a supercell of 112 atoms whose images lie 11.7 Å apart. There, at one mean-value k-point, away from Γ, VASP relaxed eleven defect structures with PBEsol, and then, with r²SCAN, the best at each charge that the defect held. A relaxation stops, often at its first step in the second functional, once it is predicted to gain under 4 meV more in the first or 8 meV in the second, and that gain is counted. One that runs out of steps may have up to 50 meV left. The size correction (after Kumagai and Oba) uses a static permittivity of 7.9 to 11.0 by axis.", "Only its likeliest places were calculated, so a lower one may have been missed. Only the nearest neighbours are listed, so longer bonds may be left out.", "In our tests on nine oxides of Zn, Cd or main-group metals, DD-RSH-CAM's gap was always wider than the measured one, by 0.7 eV on average. So this gap may be too wide, and levels may lie nearer one edge or both than is given.", "The remaining notes are on the crystal's structure and ground state.", "The measured crystal that matches it was made under high pressure, and may be only metastable at normal pressure.", "A real form can lie above another if it is made at high pressure or temperature. DFT can also misrank two forms, as r²SCAN puts rutile above anatase, and hcp Co above bcc.", "The gap in r²SCAN is typically 20 to 30% too narrow, by our tests."], "caution": "The crystal's structure or ground state is in some doubt; see the notes after the results.", "structure": {"cell": {"a": 7.937, "b": 8.604, "c": 10.274, "beta": 94.99}, "sites": [["Ca", "4e", 0.0008, 0.2141, 0.128], ["Ca", "4e", 0.4653, 0.2413, 0.1461], ["Al", "4e", 0.1787, 0.5559, 0.1388], ["Al", "4e", 0.2255, 0.0591, 0.3682], ["Al", "4e", 0.2934, 0.6081, 0.6162], ["Al", "4e", 0.304, 0.0976, 0.8901], ["O", "4e", 0.0212, 0.5156, 0.8301], ["O", "4e", 0.151, 0.7424, 0.0726], ["O", "4e", 0.2147, 0.0654, 0.0393], ["O", "4e", 0.23, 0.2442, 0.2921], ["O", "4e", 0.2712, 0.0777, 0.5376], ["O", "4e", 0.2844, 0.5752, 0.2974], ["O", "4e", 0.3495, 0.5665, 0.7824], ["O", "4e", 0.4886, 0.6578, 0.5612]], "relaxed_in": "r²SCAN", "starting_structure": "a measured one from the Crystallography Open Database"}, "values": {"host_band_gap_eV": 8.53, "stable_charges": [1, -1], "transition_levels": [{"charges": "+1/-1", "above_valence_band_eV": 6.12, "below_conduction_band_eV": 2.41}]}, "ground_state": {"method": "r²SCAN", "program": "our DFT code", "energy_above_hull_meV_per_atom": 10, "magnetic_order": "none"}, "notes_on_the_results": {"notes": ["VASP then ran DD-RSH-CAM on three of the defect's structures and on the perfect cell, with the atoms held. Those are the states that were stable in r²SCAN or might become so, and the hybrid hasn't tested any other charge. The valence-band top is the perfect cell's highest level, moved by r²SCAN's step from its k-point to the true top, and the gap of 8.5 eV is DD-RSH-CAM's by our DFT code. DD-RSH-CAM's share of exact exchange falls from 100% at short range to 36% at long range, which is the inverse of the crystal's electronic permittivity, and is half way between at 0.3 Å.", "As the Fermi level rises through the gap, the defect's charge goes from +1 to −1. (+1/−1) lies 6.12 eV above the valence-band top and 2.41 eV below the conduction-band bottom. It takes more than one electron at once (negative U), and there the charge 0 lies 1.07 eV higher.", "Counting from the valence-band top, the study from r²SCAN's energies, in HSE06's gap of 6.3 eV, has (+1/−1) at 4.34 eV. That puts (+1/−1) 1.92 eV below HSE06's conduction-band bottom.", "At a charge of +1, it has 1 O at 1.02 Å. At a charge of −1, it has 2 Al at 1.84 to 1.96 Å and 1 Ca at 2.26 Å.", "The remaining notes are on the crystal's structure and ground state.", "The crystal lies 10 meV per atom above another structure of this formula, one from the Materials Project in space group P2_1/m."]}, "run_times": {"this_property": ["Our DFT code, r²SCAN DFPT permittivity and Born charges with their ground state (56 atoms, 18 k-points, further k-points of its own for the field's response): 51 s on 16 vCPUs (AMD EPYC).", "Our DFT code, RPA@r²SCAN dielectric matrix at one q-point with its ground state (56 atoms, 1 k-point, 2,916 empty bands, 100 eV screening cutoff): 2.2 min on 16 vCPUs (AMD EPYC).", "Our DFT code, DD-RSH-CAM single point (56 atoms, 8 k-points): 3.6 min on 16 vCPUs (AMD EPYC).", "Our DFT code, DD-RSH-CAM's screened stand-in single point with band energies (56 atoms, 8 k-points, bands at 2 k-points): 4.9 min on 16 vCPUs (AMD EPYC).", "Our DFT code, r²SCAN single point (56 atoms, 18 k-points): 10 s on 16 vCPUs (AMD EPYC).", "Our DFT code, HSE06 single point with band energies (56 atoms, 8 k-points, bands at 2 k-points): 3.9 min on 16 vCPUs (AMD EPYC).", "Our DFT code, r²SCAN single point with band energies (56 atoms, 36 k-points, bands at 4 k-points): 15 s on 16 vCPUs (AMD EPYC).", "Our DFT code, r²SCAN DFPT Γ-point phonons, permittivity and Born charges with their ground state (56 atoms, 18 k-points, further k-points of its own for the field's response): 2.3 min on 16 vCPUs (AMD EPYC).", "pydefect, finite-size charge corrections, 13 runs: 2 to 3 s each on 4 vCPUs (AMD EPYC), summing to 30 s.", "Its runs, timed or not, include those on the perfect crystal, and the semilocal search for the defect's structures."]}}